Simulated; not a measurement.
{"formula": "SrPd3Ga4", "space_group": "P4/mmm", "property": "relaxed structure and formation energy", "method": {"name": "r²SCAN", "program": "dft", "known_error": "On alloys and other crystals with few anions or none in our tests, it missed measured formation enthalpies by 0.05 eV per atom and volumes by 1.5% on average. Its competing phases and elements may have used any of our builds. Put on one zero, their energies agreed within 0.13 meV per atom in nine of ten, but about one magnetic run in fifty ended in another state."}, "notes": ["A learned potential took the relaxation's first steps, and DFT finished it. No distortion of lower symmetry was looked for, except any that an order of spins or orbitals brings, so the crystal may be unstable against one.", "The hull is built from a list of measured and predicted phases of these elements, in the same method. Most of those were relaxed by a learned potential and then loosely by DFT, which in a few left the potential's cell as it was.", "In our tests the cohesive energies of 22 transition metals missed by 0.4 eV per atom on average, and a compound carries its elements' errors in proportion.", "The states at the Fermi level are averaged over about 0.1 eV.", "A label such as Pd1 counts that element's sites, in the structure's order.", "The formation energy is relative to fcc Sr (ferromagnetic in r²SCAN, unlike the real metal; the moments lower that metal by about 8 meV per Sr atom), fcc Pd (ferromagnetic in r²SCAN, unlike the real metal; the moments lower that metal by about 10 meV per Pd atom) and α-Ga.", "Our list of phases has no other structure of this formula, so none was compared."], "values": {"formation_energy_eV_per_atom": -0.597, "energy_above_hull_meV_per_atom": 99, "cohesive_energy_eV_per_atom": 3.78, "band_gap_eV": 0.0, "states_at_fermi_level_per_eV_per_atom": 0.4, "unenhanced_sommerfeld_coefficient_mJ_per_K2_per_mol_of_atoms": 0.93, "density_g_per_cm3": 7.43, "volume_Å3_per_atom": 19.16, "magnetic_order": "none", "dimensions_of_bonding": 3, "is_polar": false, "nearest_neighbours_Å": {"Pd–Ga": 2.52, "Sr–Pd": 3.36}, "neighbours": {"Sr": "8 Pd at 3.36 Å and 8 Ga at 3.45 Å", "Pd1": "8 Ga at 2.58 Å [cube]", "Pd2": "4 Ga at 2.52 Å, 1 Pd at 2.77 Å and 4 Sr at 3.36 Å", "Ga": "4 Pd (2 at 2.52 and 2 at 2.58 Å), 5 Ga (1 at 2.80 and 4 at 3.06 Å) and 2 Sr at 3.45 Å"}, "lowest_mixture_of_other_formulas": [{"formula": "SrPdGa3", "space_group": "Cmcm", "share_of_atoms": 0.417, "formation_energy_eV_per_atom": -0.659, "structure_is_from": "the Materials Project"}, {"formula": "PdGa", "space_group": "P2_13", "share_of_atoms": 0.333, "formation_energy_eV_per_atom": -0.656, "structure_is_from": "the Materials Project"}, {"formula": "SrPd3Ga2", "space_group": "P6/mmm", "share_of_atoms": 0.25, "formation_energy_eV_per_atom": -0.812, "structure_is_from": "OQMD"}], "energy_above_that_mixture_meV_per_atom": 99}, "structure": {"cell": {"a": 4.332, "c": 8.168}, "sites": [["Sr", "1a", 0, 0, 0], ["Pd", "1b", 0, 0, 0.5], ["Pd", "2h", 0.5, 0.5, 0.1697], ["Ga", "4i", 0, 0.5, 0.3285]], "relaxed_in": "r²SCAN", "before_relaxation": {"source": "a calculated one from the Alexandria database", "space_group": "P4/mmm", "cell": {"a": 4.373, "c": 8.271}, "sites": [["Sr", "1a", 0, 0, 0], ["Pd", "1b", 0, 0, 0.5], ["Pd", "2h", 0.5, 0.5, 0.1668], ["Ga", "4i", 0, 0.5, 0.3263]]}}, "notes_on_the_results": {"notes": ["No lower state came from starting with parallel spins."]}, "run_times": {"relaxation_and_ground_state": ["The learned potential PET-MAD, first guess at the structure, which DFT may not use (8 atoms): 13 s on 4 vCPUs (AMD EPYC).", "r²SCAN single point, 5 runs (8 atoms): from 7 s (192 k-points, light settings) to 16 s (576 k-points) on 4 vCPUs (AMD EPYC), summing to 55 s.", "r²SCAN relaxation (8 atoms, 294 k-points, 5 steps): 19 s on 4 vCPUs (AMD EPYC).", "r²SCAN single point with band energies (8 atoms, 294 k-points, bands at 152 k-points): 14 s on 4 vCPUs (AMD EPYC).", "Together these used 6.7 vCPU-minutes."]}}